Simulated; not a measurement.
{"material": "amorphous Al₆₅Si₁₃Hf₁₂Sr₁₀ oxide", "nominal_atomic_percent": {"Al": 25.24, "Hf": 4.66, "O": 61.17, "Si": 5.05, "Sr": 3.88}, "how_its_cells_were_made": "The learned potential PET-MAD-S 1.6 cooled 6 melts of about 103 atoms (starting temperature 3200 to 3800 K) at 69 to 83 K/ps, with its pressure corrected to DFT's, to 45% of their starting temperature, and then to 300 K in a few ps. VASP, in r²SCAN+rVV10 without spin, then relaxed each glass's atoms and volume at 0 K. Springs kept the hot anions from pairing. So fast a quench leaves more disorder than a real glass has, and the composition may really crystallise or unmix.", "cell": "Number 4 of 6. One cell's values scatter about the glass's.", "atoms_in_the_cell": {"Al": 26, "Hf": 4, "O": 63, "Si": 6, "Sr": 4}, "structure": {"method": "A learned potential's quench, last relaxed in r²SCAN+rVV10 by our DFT code.", "cubic_cell_side_angstrom": 10.871, "positions_angstrom": {"Al": [[5.23, 5.58, 6.04], [1.63, 9.4, 9.06], [10.49, 8.93, 3.61], [3.65, 0.43, 0.86], [8.96, 3.02, 3.71], [5.24, 2.67, 7.44], [8.24, 5.68, 10.53], [5.89, 8.32, 8.2], [4.63, 2.71, 2.46], [9.43, 0.48, 1.92], [0.79, 0.81, 10.58], [3.83, 8.02, 10.56], [0.79, 0.4, 7.55], [6.83, 1.38, 9.41], [6.55, 5.47, 8.26], [9.68, 0.42, 5.16], [7.44, 3.0, 1.26], [2.78, 3.18, 0.36], [4.1, 0.03, 8.66], [5.92, 9.74, 10.79], [0.45, 8.2, 6.57], [0.11, 4.27, 5.33], [7.51, 1.28, 6.31], [10.12, 5.83, 3.14], [2.22, 6.3, 9.28], [8.48, 8.13, 1.64]], "Hf": [[3.86, 9.07, 5.81], [6.7, 5.47, 2.76], [6.07, 9.05, 3.38], [7.98, 8.59, 5.87]], "O": [[9.79, 4.83, 10.43], [1.37, 3.99, 10.66], [8.82, 9.82, 1.28], [0.9, 9.93, 10.49], [10.64, 3.11, 4.05], [7.56, 8.59, 7.86], [8.65, 4.8, 3.52], [4.14, 10.23, 10.35], [10.17, 10.76, 3.51], [4.89, 1.51, 1.27], [5.64, 9.64, 1.56], [3.59, 3.07, 7.33], [0.15, 1.22, 8.94], [8.54, 1.91, 5.04], [3.13, 8.13, 1.29], [8.5, 7.36, 0.05], [5.14, 1.44, 8.75], [2.16, 8.24, 6.21], [7.76, 4.76, 1.09], [8.29, 5.61, 8.46], [4.29, 3.75, 10.51], [7.02, 7.42, 2.38], [7.54, 1.97, 7.9], [1.31, 8.67, 3.22], [5.75, 1.59, 6.08], [6.3, 5.41, 9.98], [10.47, 6.97, 7.5], [2.7, 8.06, 9.14], [2.81, 10.63, 2.25], [5.79, 5.75, 4.45], [10.63, 1.25, 0.98], [9.74, 7.54, 2.76], [0.31, 0.79, 5.96], [3.05, 3.47, 2.1], [6.24, 3.4, 2.57], [0.33, 9.5, 7.84], [0.91, 6.52, 10.37], [7.06, 10.6, 9.86], [2.44, 1.46, 0.03], [5.53, 8.21, 9.95], [5.87, 8.51, 5.48], [8.32, 6.6, 6.01], [2.42, 10.82, 8.21], [5.04, 5.61, 1.51], [8.42, 10.64, 6.28], [7.53, 2.48, 10.5], [5.99, 4.26, 7.12], [3.88, 8.64, 3.73], [0.31, 5.35, 1.83], [4.14, 2.22, 4.09], [3.55, 5.28, 5.78], [2.12, 5.22, 7.97], [0.35, 5.8, 4.5], [10.18, 8.78, 5.35], [8.49, 2.01, 2.31], [1.59, 3.58, 5.88], [3.56, 0.12, 5.47], [3.76, 6.22, 10.24], [7.95, 9.22, 3.96], [5.54, 6.7, 7.48], [4.76, 9.58, 7.66], [9.85, 4.48, 6.69], [5.8, 0.09, 4.02]], "Si": [[4.81, 0.99, 4.85], [4.88, 5.19, 10.84], [2.73, 9.04, 2.56], [9.29, 5.95, 7.12], [2.7, 4.3, 6.79], [0.36, 5.18, 0.21]], "Sr": [[9.25, 9.28, 9.61], [9.59, 3.09, 8.83], [2.62, 5.73, 3.23], [1.67, 1.63, 3.9]]}}, "density": {"method": "The volume that VASP's r²SCAN+rVV10 gave after the learned potential's quench.", "known_error": "It was 4% from the measured density (root mean square) in 45 oxide glasses and dense films.", "g_per_cm3": 3.8}, "thermal_conductivity": {"method": "Calculated by the harmonic theory of Allen and Feldman, in r²SCAN+rVV10 without spin, by our plane-wave PAW DFT code. That relaxed the cell's atoms again at its volume, to 0.003 eV/Å, and found its force constants by perturbation theory, at 500 eV and Γ. They were interpolated to 4×4×4 wavevectors, with the long-ranged forces of the Born charges. A mode's diffusivity sums its couplings to the others by the heat flux, and we gave that sum's delta function a Gaussian's standard deviation of 1.3 meV, which is four spacings of the lower half of the modes. The modes have Bose–Einstein statistics, and the structure is frozen at every temperature. Anharmonicity, the long free paths of sound waves, any electrons' heat and a film's interfaces are left out.", "known_error": "It usually reads low, and it failed its check on films. For about 55 bulk oxide glasses at room temperature, it gave a median 0.8 of the measured value, and 0.65 to 1.1 for eight in ten. About a quarter of those were measured as diffusivities, which we multiplied by our own heat capacities. For 19 oxide and nitride films the median was 0.8 too, but that range was 0.5 to 1.6, and it predicted the changes between one laboratory's films no better than assuming none. In–Zn and In–Ga–Zn oxides read 0.45 to 0.75, and no oxide of Hf or Zr could be checked. Other temperatures are nearly unchecked, and the cold values can be much lower still, as Si₃N₄'s was at 100 K.", "at_300_k_w_per_m_k": 0.964, "along_x_y_and_z_at_300_k_w_per_m_k": [0.976, 0.899, 1.02], "by_temperature_w_per_m_k": {"100 K": 0.454, "150 K": 0.648, "200 K": 0.787, "250 K": 0.889, "300 K": 0.964, "400 K": 1.06, "500 K": 1.12, "600 K": 1.16}}, "dielectric_response": {"method": "Perturbation theory in r²SCAN+rVV10 by our DFT code, on a shifted 2×2×2 mesh, with the ions' part from the harmonic modes at Γ. One soft mode can dominate that part in a cell.", "known_error": "These weren't themselves checked against measurements. In 356 oxide cells both constants were a median 2% above those of a method in VASP, whose static constant erred by about 25% against measured oxides. That one was 1.6 to 1.8 times too high for five of nine films with much La or Zr, and only 0.4 to 0.6 of the four highest measured constants, those of Nb₂O₅, SrTa₂O₆, LaLuO₃ and a bismuth borate.", "electronic_dielectric_constant": 2.83, "static_dielectric_constant": 9.86, "mean_born_charges_e": {"Al": 2.71, "Hf": 4.42, "O": -1.86, "Si": 3.18, "Sr": 2.53}}, "run_times": ["r²SCAN+rVV10 relaxation, perturbation theory with a field and Allen–Feldman sums in our DFT code (103 atoms): 422 s on 16 vCPUs (AMD EPYC)."]}